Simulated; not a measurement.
{"formula": "GeSiO4", "space_group": "P3_121", "property": "point defect", "of": {"defect": "N on O's site", "site": ["O", "6c", 0.1254, 0.7195, 0.7867]}, "method": {"name": "HSE06 supercell at one k-point, with the atoms held where r²SCAN left them after a search in PBEsol, and corrected for its size", "program": "VASP 6.6.1, with our DFT code for the band gap and the permittivities, and pydefect 0.10.1 for the correction", "known_error": "Only two deep acceptors' levels were checked, which were 0.06 and 0.13 eV deeper than measured."}, "notes": ["Charges from +1 to −1 were calculated, in a supercell of 72 atoms whose images lie 9.9 Å apart. There, at one mean-value k-point, away from Γ, VASP relaxed nine defect structures with PBEsol, and then, with r²SCAN, the best at each charge that the defect held. A relaxation stops, often at its first step in the second functional, once it is predicted to gain under 4 meV more in the first or 8 meV in the second, and that gain is counted. One that runs out of steps may have up to 50 meV left. The size correction (after Kumagai and Oba) uses a static permittivity of 5.1 to 5.3 by axis. Of two sites it is on the one that is lowest at a charge of −1, by 0.05 eV in PBEsol. Its other charges were started only there, and on another site its levels may differ.", "Each charge's spin was chosen in PBEsol, at a k-point that splits degenerate levels, so a higher one may be the true one. Only the nearest neighbours are listed, so longer bonds may be left out.", "The remaining notes are on the crystal's structure and ground state.", "The gap in r²SCAN is typically 20 to 30% too narrow, by our tests."], "caution": "Some of these results are doubtful; see the notes after them.", "values": {"host_band_gap_eV": 6.5, "stable_charges": [1, 0, -1], "transition_levels": [{"charges": "+1/0", "above_valence_band_eV": 1.35, "below_conduction_band_eV": 5.16}, {"charges": "0/-1", "above_valence_band_eV": 3.55, "below_conduction_band_eV": 2.95}]}, "structure": {"cell": {"a": 4.95, "c": 11.063}, "sites": [["Ge", "3a", 0.4577, 0, "1/3"], ["Si", "3b", 0.4588, 0, "5/6"], ["O", "6c", 0.1063, 0.7015, 0.2791], ["O", "6c", 0.1254, 0.7195, 0.7867]], "relaxed_in": "r²SCAN", "starting_structure": "an ordered model of a disordered alloy, made by putting other elements into a structure from the Materials Project or the Crystallography Open Database and relaxing it with the learned potential PET-OMat"}, "ground_state": {"method": "r²SCAN", "program": "our DFT code", "energy_above_hull_meV_per_atom": 41, "magnetic_order": "none"}, "notes_on_the_results": {"notes": ["VASP then ran HSE06 on three of the defect's structures and on the perfect cell, with the atoms held. Those are the states that were stable in r²SCAN or might become so, and the hybrid hasn't tested any other charge. The valence-band top is the perfect cell's highest level, moved by r²SCAN's step from its k-point to the true top, and the gap of 6.5 eV is HSE06's by our DFT code.", "As the Fermi level rises through the gap, the defect's charge goes from +1 to 0, then −1. (+1/0) lies 1.35 eV above the valence-band top and 5.16 eV below the conduction-band bottom. (0/−1) lies 3.55 eV above the valence-band top and 2.95 eV below the conduction-band bottom.", "Counting from the valence-band top, the study from r²SCAN's energies, in the same gap, has (+1/0) at 1.40 eV; (0/−1) at 3.57 eV.", "At a charge of −1, it has 1 Si at 1.64 Å and 1 Ge at 1.73 Å, where O had 1 Si at 1.62 Å and 1 Ge at 1.74 Å. At a charge of 0, with one unpaired electron and 86% of the atoms' spin on one N, it has 1 Si at 1.72 Å and 1 Ge at 1.82 Å, where O had 1 Si at 1.62 Å and 1 Ge at 1.74 Å. At a charge of +1, with two unpaired electrons and 83% of the atoms' spin on one N, it has 1 Si at 1.79 Å and 1 Ge at 1.92 Å, where O had 1 Si at 1.62 Å and 1 Ge at 1.74 Å.", "HSE06 often makes so wide a gap too narrow, by a few tenths of an eV or, in the widest, by over 2 eV, so levels may lie further from one edge or both than is given, and one just inside the true gap may be missed."]}, "run_times": {"this_property": ["Our DFT code, r²SCAN single point (18 atoms, 50 k-points): 7 s on 4 vCPUs (AMD EPYC).", "Our DFT code, HSE06 single point with band energies (18 atoms, 36 k-points, bands at 1 k-point): 31 s on 16 vCPUs (AMD EPYC).", "Our DFT code, r²SCAN single point with band energies (18 atoms, 108 k-points, bands at 4 k-points): 14 s on 4 vCPUs (AMD EPYC).", "Our DFT code, r²SCAN DFPT Γ-point phonons, permittivity and Born charges with their ground state (18 atoms, 50 k-points, 50-point k-mesh for the density and further k-points of its own for the field's response): 34 s on 16 vCPUs (AMD EPYC).", "pydefect, finite-size charge corrections, 10 runs: 2 to 3 s each on 4 vCPUs, summing to 22 s.", "Its runs, timed or not, include those on the perfect crystal, and the semilocal search for the defect's structures."]}}